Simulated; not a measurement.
{"formula": "S", "space_group": "R-3", "property": "relaxed structure and ground state", "method": {"name": "revPBE+D3", "program": "dft", "in_general": "The crystal is relaxed with density functional theory in a plane-wave PAW code, using revPBE+D3, with spin. That is revPBE, a GGA functional, with the D3(BJ) correction for dispersion forces. DFT starts from a learned potential's guess (PET-MAD or PET-OMat) where that lies near the starting structure, and from the starting structure too where the guess goes far. A few collinear magnetic orders are tried wherever a moment survives, and the relaxation keeps the starting symmetry unless such an order lowers it. All this is at 0 K, for perfectly ordered crystals, without zero-point energy, spin–orbit coupling or a Hubbard U."}, "values": {"volume_Å3_per_atom": 20.94, "density_g_per_cm3": 2.54, "formation_energy_eV_per_atom": 0.023, "band_gap_eV": 1.72, "least_direct_gap_eV": 1.85, "magnetic_order": "none"}, "structure": {"cell": {"a": 10.47, "c": 3.97}, "sites": [["S", "18f", 0.0419, 0.1962, 0.1137]], "relaxed_in": "revPBE+D3", "starting_structure": "a measured one from the Crystallography Open Database", "before_relaxation": {"space_group": "R-3", "cell": {"a": 10.818, "c": 4.28}, "sites": [["S", "18f", 0.0428, 0.1882, 0.1055]]}}, "measured": ["Measured at an unlisted temperature: a = 10.818 Å and c = 4.280 Å (Donohue et al., Journal of the American Chemical Society, 1961; COD 9012311). The relaxed volume is 13.1% smaller. In the measured cell, the relaxed fractional coordinates put every atom within 0.10 Å of its measured place."], "notes_on_the_results": {"notes": ["Relaxed S: space group R-3, 6 atoms in the primitive cell, 20.94 Å³ per atom, 2.54 g/cm³", "Neighbours: S has 2 S at 2.08 Å (103° apart).", "The strongest bonds, judged by their lengths, form separate S₆ groups, and the shortest contact between those is S–S at 3.22 Å.", "Formation energy: 0.023 eV per atom, from orthorhombic S₈ (space group Fddd).", "Magnetism: no moments survive from a start with parallel spins.", "Band gap (revPBE+D3): 1.72 eV, indirect, from the zone-boundary point k = (0, 1, 0.5) to a point near k = (0.44, −0.39, 0.13). The least direct gap is 1.85 eV, at the zone-boundary point k = (0, 1, 0.5). Here k is in the reciprocal axes of the conventional cell."]}, "run_times": {"this_calculation": ["revPBE+D3 single point (6 atoms, 56 k-points, spin-polarised): 5 s on 4 vCPUs (Intel Xeon).", "revPBE+D3 relaxation, 3 runs (6 atoms): from 3 s (112 k-points, 3 steps) to 7 s (360 k-points, 5 steps) on 4 vCPUs, summing to 17 s.", "revPBE+D3 single point with band energies, 3 runs (6 atoms, 112 k-points): from 3 s (bands at 15 k-points) to 5 s (bands at 33 k-points) on 4 vCPUs (Intel Xeon), summing to 13 s.", "s-dftd3, D3 dispersion energies at several volumes (6 atoms): 1 s on 4 vCPUs (Intel Xeon).", "Together these used 2.4 vCPU-minutes."]}}